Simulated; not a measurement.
{"material": "amorphous SiO₂/largely crystalline HfO₂ with an oxide layer of 50% Ca and 50% Pr", "family": "dipole layers between amorphous silica and largely crystalline hafnia", "design": {"dopant": "Pr", "codopant": "Ca", "share": 50}, "added_cations_1e14_per_cm2": {"Ca": 3.63, "Pr": 3.63}, "method": "Learned potentials made this structure. NEP89 quenched the two films, and PET-MAD relaxed them, and then, with every mass set to 25 u, melted the middle of the stack at 5000 K, held it at 3200 K for 4.5 ps, cooled it to 1400 K in 9 ps and then to 100 K, and relaxed it. r²SCAN in our DFT code at 500 eV (PAW, Γ point, dipole correction) then relaxed it for up to 12 steps, towards 0.12 eV/Å. Atoms tagged 0 stayed where the potentials put them, and those tagged 2 moved as one body. The undoped stacks' and crystalline oxides' values were calculated beforehand in our DFT code, with the same PAW files. A threshold shift is the vacuum step of a blank, which is the same stack with a layer of HfO₂, less this stack's. The learned potential is poor for open 4f shells, so it melted La in place of Pr, and only the DFT relaxation tells the two apart. There Pr is trivalent, with its 4f electrons held in the core, so their levels are left out of the gap.", "check_against_measurements": "This method missed its check: for six elements, differences between mean shifts were 0.32 V off, where 0.25 was allowed and predicting no change gives 0.44. That supports a large change's direction, and not its size. The other quantities are unchecked. No measured shift was compared for Ca. No measured shift was compared for Pr.", "limits": "There is no silicon channel, gate metal or fixed charge, and the layer was put at the interface by hand. The potentials have no explicit long-range electrostatics. PET-MAD's energies favour large dipoles more than r²SCAN's do, so it probably exaggerates differences between layers. The slab's free faces can set its gap. The melt's height is fixed by an assumed volume for each oxide, which the added thickness mostly repeats.", "note": "This is one small glass. Its step scatters from glass to glass by 0.6 to 1.2 V, depending on the layer, so only the mean of many is a prediction. A state's shares are as our DFT code divides it among the atoms, and another division would give other shares.", "caution": "Some of these results are doubtful; see the notes after them.", "zero_of_the_shifts": "The blank only adds HfO₂ to HfO₂, which should shift nothing, yet its vacuum step lies 0.26 ± 0.05 V from that of the stack with no layer, for an unknown cause. So the zero of these shifts is unsure by about that much, and those from the blank were mostly more negative than the measured ones.", "threshold_shift_of_all_cells_V": {"mean": -0.807, "standard_error": 0.086, "cells": 125, "mean_from_the_stack_with_no_layer": -0.549}, "r2SCAN": {"vacuum_step_hafnia_less_silica_eV": -1.902, "slab_gap_eV": 3.857, "highest_filled_state_shares": {"O": 0.95, "Si": 0.05, "Hf": 0.0, "Ca": 0.0, "Pr": 0.0}, "lowest_empty_state_shares": {"O": 0.46, "Si": 0.01, "Hf": 0.22, "Ca": 0.17, "Pr": 0.14}, "threshold_shift_V": 1.106, "largest_force_left_eV_per_angstrom": 0.6, "dopants": {"Ca": {"effective_coordination_number": 4.92, "oxygen_bond_angstrom": 2.332, "share_of_its_oxygens_on_Si": 0.33, "share_of_its_oxygens_on_Hf": 0.6}, "Pr": {"effective_coordination_number": 4.69, "oxygen_bond_angstrom": 2.375, "share_of_its_oxygens_on_Si": 0.71, "share_of_its_oxygens_on_Hf": 0.35}}, "Si_O_Si_bridges": 42, "oxygens_on_one_Si": 13, "O_O_bonds": 0}, "structure_from_the_learned_potentials": {"cell_angstrom": [10.5, 10.5, 29.0], "elements": "O Si O O Si O O O Si O O O Si Si O O Si O O Si Si Si O O O O O O O Si Si O O Si O Si Si O Si O O O O O O O Si O O Si O Si O Si O Si O O O Si O O O Si O O Si Si O O O O O O Hf O O Hf O Hf O Hf O O Hf O O O O O O Hf O O Hf Hf O O Hf O Hf O O O O O O Hf Hf Hf O Hf O Hf Hf O Hf O O O O Hf O O O Hf Hf O O Hf O O O Hf O O Hf O O O Hf O O O O Ca Pr Ca Pr O Ca O O Pr O O O O Pr O Ca O", "tags": "111010011110011110000000011011011100110100001000111110100110100100001011222122221211212122112121111122112111112221121122112212211222121112221221111111111111111111", "positions_angstrom": [[1.916, 6.162, 12.692], [9.024, 8.672, 11.773], [6.003, 6.165, 9.189], [5.727, 4.44, 7.378], [3.255, 5.364, 13.258], [9.86, 3.636, 5.978], [4.069, 10.345, 7.716], [3.375, 1.162, 9.998], [4.34, 7.651, 14.904], [8.638, 1.896, 8.82], [3.898, 4.236, 12.35], [3.89, 1.062, 5.374], [5.192, 7.603, 6.162], [7.235, 2.154, 9.564], [0.731, 5.729, 10.429], [3.176, 5.821, 9.235], [1.674, 6.492, 9.318], [2.062, 2.992, 5.727], [9.553, 6.292, 6.136], [6.739, 4.906, 8.535], [4.602, 10.347, 6.171], [10.162, 10.208, 6.604], [0.714, 2.523, 7.914], [4.682, 3.587, 5.29], [3.867, 2.398, 7.633], [5.294, 0.394, 18.07], [7.664, 6.391, 13.6], [0.279, 1.008, 5.806], [9.472, 3.452, 10.708], [8.577, 8.714, 9.402], [3.622, 2.554, 6.013], [1.7, 8.033, 9.714], [7.347, 1.813, 11.19], [7.333, 7.264, 14.994], [6.201, 0.14, 6.339], [4.479, 6.776, 9.006], [0.479, 6.184, 11.948], [0.553, 1.342, 10.397], [4.22, 1.172, 8.658], [6.737, 3.708, 9.621], [7.399, 4.626, 5.402], [4.439, 8.884, 5.464], [8.222, 4.952, 7.849], [5.248, 6.187, 5.367], [5.82, 1.375, 9.167], [1.017, 6.368, 7.843], [5.783, 4.693, 5.785], [9.318, 7.638, 8.472], [8.883, 4.424, 14.952], [8.53, 5.036, 13.472], [1.614, 2.309, 12.866], [0.561, 1.338, 12.067], [1.022, 10.37, 12.597], [8.778, 4.847, 6.302], [9.531, 9.554, 10.457], [7.301, 9.563, 6.842], [8.658, 9.953, 6.063], [10.045, 5.183, 12.875], [5.013, 3.007, 17.741], [10.303, 7.266, 7.227], [9.57, 1.772, 12.743], [10.142, 0.188, 8.158], [4.367, 7.405, 7.532], [8.61, 2.764, 11.782], [7.586, 9.566, 8.444], [0.325, 8.695, 6.574], [10.347, 1.604, 8.925], [0.586, 2.57, 6.299], [7.754, 3.809, 12.757], [6.732, 8.081, 6.439], [7.842, 7.97, 10.716], [4.485, 7.933, 10.201], [8.784, 9.412, 21.696], [5.285, 6.689, 21.895], [1.786, 8.163, 23.281], [6.87, 2.786, 19.66], [3.527, 1.767, 23.704], [0.032, 0.327, 22.174], [5.278, 4.16, 21.698], [0.032, 5.576, 22.182], [3.606, 2.868, 19.823], [5.287, 8.162, 23.285], [5.52, 4.018, 15.164], [9.0, 7.134, 18.383], [7.033, 0.325, 22.182], [3.957, 6.916, 16.3], [7.031, 1.765, 23.71], [0.198, 10.248, 19.699], [0.035, 9.458, 23.648], [1.783, 6.688, 21.893], [8.557, 8.151, 15.456], [7.262, 1.281, 18.255], [1.782, 1.439, 21.889], [8.672, 10.441, 17.669], [8.779, 2.912, 23.286], [0.078, 0.874, 17.774], [3.434, 5.432, 20.042], [2.442, 4.844, 17.707], [3.387, 6.636, 18.256], [5.944, 8.109, 14.709], [1.779, 2.911, 23.282], [7.038, 9.458, 23.658], [2.17, 10.488, 17.78], [3.409, 8.923, 14.679], [3.534, 7.019, 23.704], [3.05, 2.264, 16.229], [3.506, 0.181, 20.02], [5.264, 4.055, 19.55], [7.207, 6.442, 18.205], [3.928, 4.069, 16.302], [0.031, 1.764, 23.706], [3.533, 5.576, 22.18], [8.784, 6.689, 21.894], [3.497, 1.55, 18.256], [1.854, 4.019, 19.539], [8.782, 1.442, 21.892], [7.261, 3.878, 16.043], [1.593, 7.667, 18.334], [3.537, 9.461, 23.656], [0.036, 7.016, 23.709], [9.211, 2.166, 18.761], [8.683, 3.881, 19.604], [5.29, 9.41, 21.7], [5.283, 1.438, 21.896], [7.066, 5.375, 20.042], [8.786, 8.162, 23.282], [7.032, 5.574, 22.183], [0.011, 4.808, 19.93], [0.103, 1.825, 15.958], [3.532, 0.325, 22.179], [7.022, 4.207, 23.659], [1.789, 9.41, 21.695], [1.443, 2.312, 18.6], [5.279, 2.913, 23.284], [7.042, 0.092, 20.047], [0.298, 9.79, 16.108], [5.319, 9.545, 19.588], [8.773, 4.162, 21.701], [7.036, 7.015, 23.71], [1.779, 4.16, 21.699], [1.982, 9.313, 19.454], [0.024, 4.207, 23.655], [3.528, 4.21, 23.656], [4.578, 10.494, 12.212], [10.206, 7.603, 12.123], [10.366, 7.704, 16.779], [4.722, 2.143, 11.77], [8.782, 10.366, 15.108], [2.046, 0.147, 15.0], [4.252, 6.615, 13.627], [8.69, 9.028, 19.499], [2.728, 4.721, 14.703], [8.206, 9.355, 12.937], [2.706, 9.516, 10.947], [7.015, 6.168, 16.151], [6.502, 8.179, 18.827], [7.406, 1.951, 16.33], [3.805, 8.177, 19.48], [0.703, 3.471, 14.643], [8.008, 4.478, 17.799], [5.931, 8.619, 12.042], [5.187, 5.516, 18.109]]}, "structure_after_r2SCAN": {"cell_angstrom": [10.5, 10.5, 29.0], "elements": "O Si O O Si O O O Si O O O Si Si O O Si O O Si Si Si O O O O O O O Si Si O O Si O Si Si O Si O O O O O O O Si O O Si O Si O Si O Si O O O Si O O O Si O O Si Si O O O O O O Hf O O Hf O Hf O Hf O O Hf O O O O O O Hf O O Hf Hf O O Hf O Hf O O O O O O Hf Hf Hf O Hf O Hf Hf O Hf O O O O Hf O O O Hf Hf O O Hf O O O Hf O O Hf O O O Hf O O O O Ca Pr Ca Pr O Ca O O Pr O O O O Pr O Ca O", "tags": "111010011110011110000000011011011100110100001000111110100110100100001011222122221211212122112121111122112111112221121122112212211222121112221221111111111111111111", "positions_angstrom": [[1.973, 5.924, 12.647], [9.014, 8.382, 11.703], [5.991, 6.137, 9.217], [5.727, 4.44, 7.378], [3.298, 4.98, 12.991], [9.86, 3.636, 5.978], [4.069, 10.345, 7.716], [3.475, 1.205, 10.037], [4.502, 7.185, 14.572], [8.488, 1.873, 8.294], [3.792, 3.919, 11.942], [3.89, 1.062, 5.374], [5.192, 7.603, 6.162], [7.233, 2.073, 9.221], [0.78, 5.432, 10.337], [3.21, 5.784, 9.205], [1.678, 6.359, 9.314], [2.062, 2.992, 5.727], [9.553, 6.292, 6.136], [6.739, 4.906, 8.535], [4.602, 10.347, 6.171], [10.162, 10.208, 6.604], [0.714, 2.523, 7.914], [4.682, 3.587, 5.29], [3.867, 2.398, 7.633], [5.573, -0.326, 17.579], [7.806, 5.916, 13.226], [0.279, 1.008, 5.806], [9.752, 2.728, 10.139], [8.546, 8.68, 9.387], [3.622, 2.554, 6.013], [1.624, 7.812, 9.938], [7.53, 1.467, 10.778], [7.451, 6.696, 14.645], [6.201, 0.14, 6.339], [4.479, 6.776, 9.006], [0.566, 5.936, 11.843], [0.818, 0.938, 10.265], [4.22, 1.172, 8.658], [6.788, 3.629, 9.564], [7.399, 4.626, 5.402], [4.439, 8.884, 5.464], [8.222, 4.952, 7.849], [5.248, 6.187, 5.367], [5.801, 1.326, 9.044], [1.017, 6.368, 7.843], [5.783, 4.693, 5.785], [9.318, 7.638, 8.472], [8.858, 3.718, 14.506], [8.665, 4.57, 13.114], [1.754, 1.811, 12.823], [0.725, 0.922, 11.897], [1.104, 9.933, 12.433], [8.778, 4.847, 6.302], [9.511, 9.413, 10.504], [7.301, 9.563, 6.842], [8.658, 9.953, 6.063], [10.229, 4.771, 12.687], [5.542, 2.304, 17.158], [10.303, 7.266, 7.227], [9.727, 1.48, 12.444], [10.142, 0.188, 8.158], [4.367, 7.405, 7.532], [8.809, 2.304, 11.358], [7.586, 9.566, 8.444], [0.325, 8.695, 6.574], [10.347, 1.604, 8.925], [0.586, 2.57, 6.299], [7.992, 3.529, 12.078], [6.732, 8.081, 6.439], [7.809, 7.818, 10.623], [4.505, 7.937, 10.167], [9.069, 8.675, 21.19], [5.57, 5.952, 21.389], [2.07, 7.427, 22.775], [7.173, 2.092, 19.255], [3.812, 1.031, 23.198], [0.316, -0.41, 21.668], [5.563, 3.423, 21.192], [0.316, 4.839, 21.676], [3.954, 2.177, 19.219], [5.572, 7.426, 22.779], [5.622, 3.201, 14.524], [9.254, 6.359, 17.864], [7.318, -0.412, 21.676], [4.11, 6.513, 15.983], [7.316, 1.028, 23.204], [0.467, 9.553, 19.254], [0.32, 8.722, 23.142], [2.068, 5.952, 21.387], [8.691, 7.495, 15.21], [7.497, 0.623, 17.822], [2.066, 0.703, 21.383], [8.899, 9.777, 17.288], [9.064, 2.175, 22.78], [0.338, 0.189, 17.352], [3.732, 4.7, 19.555], [2.613, 4.162, 17.23], [3.574, 5.96, 17.832], [6.109, 7.625, 14.418], [2.064, 2.174, 22.776], [7.323, 8.722, 23.152], [2.48, 9.794, 17.302], [3.617, 8.448, 14.223], [3.819, 6.282, 23.198], [3.346, 1.627, 15.844], [3.801, -0.517, 19.536], [5.583, 3.364, 19.027], [7.455, 5.742, 17.655], [4.171, 3.436, 15.867], [0.316, 1.028, 23.2], [3.818, 4.839, 21.674], [9.069, 5.953, 21.388], [3.815, 0.812, 17.741], [2.128, 3.29, 19.047], [9.066, 0.705, 21.386], [7.281, 3.067, 15.628], [1.796, 6.989, 17.921], [3.822, 8.725, 23.15], [0.321, 6.28, 23.203], [9.474, 1.523, 18.272], [8.962, 3.225, 19.089], [5.575, 8.673, 21.194], [5.568, 0.701, 21.39], [7.296, 4.698, 19.512], [9.071, 7.426, 22.776], [7.317, 4.838, 21.677], [0.3, 4.108, 19.438], [0.389, 1.245, 15.617], [3.817, -0.411, 21.673], [7.307, 3.471, 23.153], [2.074, 8.674, 21.189], [1.734, 1.564, 18.204], [5.564, 2.176, 22.778], [7.299, -0.627, 19.552], [0.501, 9.199, 15.777], [5.586, 8.817, 19.093], [9.058, 3.425, 21.195], [7.321, 6.278, 23.204], [2.064, 3.423, 21.193], [2.254, 8.634, 18.98], [0.309, 3.47, 23.149], [3.813, 3.474, 23.15], [4.607, 10.369, 12.181], [10.148, 7.26, 12.064], [10.644, 7.089, 16.285], [5.027, 2.01, 11.684], [8.915, 9.788, 14.909], [2.239, -0.3, 14.564], [4.443, 6.075, 13.372], [8.951, 8.288, 19.0], [2.876, 4.215, 14.418], [8.2, 9.028, 12.89], [2.826, 9.524, 10.693], [7.059, 5.482, 15.656], [6.751, 7.451, 18.327], [7.696, 1.186, 15.814], [4.047, 7.47, 19.052], [0.772, 3.051, 14.427], [8.196, 3.754, 17.29], [5.915, 8.504, 12.008], [5.329, 4.741, 17.496]]}, "notes_on_the_results": {"known_limit": "Where our DFT code holds a lanthanide's 4f shell in the core, it uses pslibrary's PAW files with an added f projector. That projector was set by agreement with VASP, so a repeat in VASP isn't wholly independent. "}, "run_times": ["melt and quench of 2 cells with the learned potential PET-MAD, 64 runs (162 atoms): 2,072 to 5,404 s each on 4 vCPUs (AMD EPYC, Intel Xeon).", "r²SCAN relaxation in our DFT code, 126 runs (162 atoms): 146 to 1,388 s each on 16 vCPUs (AMD EPYC, Intel Xeon).", "HSE06 single point in our DFT code, 4 runs (162 atoms): 453 to 1,267 s each on 16 vCPUs (AMD EPYC, Intel Xeon)."]}